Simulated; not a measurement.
{"formula": "Cu2GeSe3", "space_group": "Cc", "property": "Pockels effect", "method": {"name": "r²SCAN perturbation theory for χ⁽²⁾, the Raman tensors, the Born charges and the vibrations at Γ, in a clamped cell at 0 K and at low optical frequency", "program": "The DFT code, with our own scripts for combining those by Veithen, Gonze and Ghosez's formula", "known_error": "The error of these figures isn't known, since our tests against measurement counted no such run."}, "notes": ["Copper's filled 3d levels lie too high in r²SCAN, which often makes the gap far too narrow, so the electrons' response may be several times too large.", "The remaining notes are on the crystal's structure and ground state.", "r²SCAN puts Cu's and Ag's filled d levels too high, so such a compound's gap is typically 0.6 to 1.1 eV too narrow, and can close."], "structure": {"cell": {"a": 6.784, "b": 11.822, "c": 6.826, "beta": 109.16}, "sites": [["Cu", "4a", 0, 0.0842, 0], ["Cu", "4a", 0.0117, 0.2521, 0.5025], ["Ge", "4a", 0.0228, 0.4129, 0.0196], ["Se", "4a", 0.3798, 0.0847, 0.1314], ["Se", "4a", 0.3851, 0.2498, 0.6321], ["Se", "4a", 0.3931, 0.4151, 0.1281]], "relaxed_in": "r²SCAN", "starting_structure": "a measured one from the Crystallography Open Database"}, "values": {"largest_r_pm_per_V": null, "largest_n3r_pm_per_V": null, "largest_n3r_over_the_permittivity_along_the_field_pm_per_V": null}, "ground_state": {"method": "r²SCAN", "program": "dft", "energy_above_hull_meV_per_atom": 12, "magnetic_order": "none"}, "notes_on_the_results": {"notes": ["This run failed a check, so its figures are only in these notes, as calculated, and aren't given as values. In r²SCAN the gap is only 0.07 eV, under our limit of 0.3 eV, below which a response of third order may be far off. In r²SCAN the least direct gap is only 0.12 eV, under our limit of 0.7 eV, below which a response of third order depends strongly on the gap, and may not be converged. In r²SCAN the gap is only 0.07 eV, under our limit of 0.1 eV, below which the response to a field may not be converged.", "The electrons' response keeps r²SCAN's own gap, which is about 0.1 eV on its k-mesh, though a mesh can miss the band edges. The cell is clamped, as above its acoustic resonances, so the part that a piezoelectric strain adds is left out.", "r in pm/V, with its electrons' and its ions' parts in brackets, and x along a, y along b and z normal to both: r₃₃ = +75.5 (+67.2, +8.24), r₆₂ = +57.4 (+57.2, +0.17), r₂₁ = +55.1 (+54.1, +1.06), r₁₁ = −44.3 (−42.7, −1.56), r₁₃ = +41.4 (+37.3, +4.10), r₅₁ = +27.3 (+27.1, +0.20), and the other independent entries are smaller.", "The largest coefficient for any polarisation of the light and direction of the field is 102 pm/V, for light polarised at θ = 39° from z and φ = 180° from x, and a field at θ = 34° from z and φ = 180° from x. The clamped permittivity along that field is 29.0.", "Of that coefficient, taken as positive, the electrons give +95.6 pm/V and the ions +6.22. The ions' largest parts come from the vibrations at 200 cm⁻¹ (+2.02 pm/V, with its kinetic energy 55% on Se and 37% on Ge), 186 cm⁻¹ (+1.72 pm/V, with 66% on Se and 28% on Cu) and 192 cm⁻¹ (+0.81 pm/V, with 58% on Se and 41% on Cu).", "The electrons' refractive index n at low frequency is 4.412 for light polarised at θ = 80° from z and φ = 0° from x; 4.579 along b; 5.140 at θ = 10° from z and φ = 180° from x (x lies along a, and z is normal to a and b). A field E changes the refractive index n by −n³rE/2.", "The product n³r reaches 12869 pm/V, for light polarised at θ = 26° from z and φ = 180° from x, and a field at θ = 28° from z and φ = 180° from x. There n is 5.072 and r is 98.6 pm/V, of which the electrons give +91.5 pm/V and the ions +7.13. The ions' largest parts come from the vibrations at 200 cm⁻¹ (+2.08 pm/V, with its kinetic energy 55% on Se and 37% on Ge) and 186 cm⁻¹ (+1.60 pm/V, with 66% on Se and 28% on Cu).", "The ratio of n³r to the clamped permittivity along the field reaches 449 pm/V, for light polarised at θ = 30° from z and φ = 180° from x, and a field at θ = 47° from z and φ = 180° from x. There n is 5.033, the clamped permittivity is 27.2, and r is 95.8 pm/V, of which the electrons give +90.0 pm/V and the ions +5.82. The ions' largest parts come from the vibrations at 200 cm⁻¹ (+1.85 pm/V, with its kinetic energy 55% on Se and 37% on Ge) and 186 cm⁻¹ (+1.70 pm/V, with 66% on Se and 28% on Cu)."]}, "run_times": {"this_property": ["r²SCAN DFPT Raman tensors and χ⁽²⁾ with their ground state (12 atoms, 4×4×4 k-mesh, 891-point k-mesh for the density and further k-points of its own for the field's response): 53 min on 32 vCPUs (AMD EPYC).", "r²SCAN DFPT Γ-point phonons, permittivity and Born charges with their ground state (12 atoms, 180 k-points, 1,694-point k-mesh for the density and further k-points of its own for the field's response): 20 s on one H100 GPU.", "Together these used 28 vCPU-hours and 20 s of an H100."]}}